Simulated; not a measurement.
{"formula": "YZrSe3", "space_group": "C2", "property": "band gap", "method": {"name": "HSE06, without phonons or spin–orbit coupling", "program": "dft", "known_error": "In our tests HSE06 closed several narrow gaps, of up to 0.3 eV, and an optical one of 0.75 eV. A zero can also be false where the real crystal has a lower symmetry."}, "notes": ["The calculation keeps the crystal's symmetry, so it could miss a gap that needs orbitals or charges to order, or atoms to pair."], "values": {"band_gap_eV": 0.0}, "structure": {"cell": {"a": 6.663, "b": 11.651, "c": 6.941, "beta": 108.47}, "sites": [["Y", "2a", 0, 0, 0], ["Y", "2b", 0, 0.1635, 0.5], ["Zr", "2a", 0, 0.3339, 0], ["Zr", "2a", 0, 0.6667, 0], ["Se", "4c", 0.2331, 0.498, 0.2485], ["Se", "4c", 0.2426, 0.6732, 0.7534], ["Se", "4c", 0.2494, 0.8308, 0.2464]], "relaxed_in": "r²SCAN+rVV10", "starting_structure": "a calculated one from the Open Quantum Materials Database"}, "ground_state": {"method": "r²SCAN+rVV10", "program": "dft", "energy_above_hull_meV_per_atom": 42, "band_gap_eV": 0.0, "magnetic_order": "none"}, "run_times": {"this_property": ["HSE06 single point with band energies (10 atoms, 4×4×4 k-mesh, bands at 8 k-points): 43 s on 16 vCPUs (AMD EPYC)."]}}